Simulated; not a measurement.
{"formula": "HgCdTe2", "space_group": "Cm", "property": "lattice thermal conductivity", "of": {"temperature_K": 300}, "method": {"name": "the phonons' Boltzmann equation with three-phonon, four-phonon and isotope scattering, and wave-like tunnelling between branches, on forces from r²SCAN+rVV10", "program": "The DFT code, phono3py 4.13 and FourPhonon 1.3, with our own scripts for the force constants", "known_error": "In our test of r²SCAN near 300 K on 7 crystals with such strongly damped phonons, it was typically a factor of 1.4 from the measured value, and mostly too low."}, "notes": ["Hg and Cd are ordered here on sites with like surroundings, over which a real sample may mix them at random. The conductivity is the ordered model's. Scattering by disorder is left out, so the disordered alloy's may be several times lower, above all where it mixes unlike masses.", "The conductivity is a mean over directions, for the perfect lattice as it is at 0 K, whether or not that survives to this temperature.", "The force constants were fitted to the forces in 178 randomly displaced supercells, with Born charges found by perturbation theory with r²SCAN.", "The strongest bonds set the cubic forces' share, which says little of a loosely held atom.", "The carriers' medians are weighted by the heat that each mode carries, and that of the free path needn't be the product of the other two. These medians follow whichever modes still carry the heat, so more scattering can raise them.", "Branches are counted from the lowest at each wavevector.", "The phonons' mesh has 1,350 wavevectors, and a listed mode's share of the heat is that of all its equivalent wavevectors together. The modes nearest Γ also stand for the longer waves that the mesh misses, so their shares, and those of the lowest frequencies, depend on the mesh. The four-phonon rates are sampled at random, so the lifetime and share of a mode that is scattered mostly that way can be far off.", "Tunnelling between branches is in the conductivity, and is left out of the shares of the heat and of the medians.", "The grains' walls are taken to scatter every phonon. The values by axis within one grain have the bulk crystal's tunnelling.", "An element's sites are numbered in the order in which the structure lists them.", "Wavevectors q are in the reciprocal axes of the conventional cell.", "The values leave out spin–orbit coupling.", "The remaining notes are on the crystal's structure and ground state.", "The ground state's two gaps alone don't show whether spin–orbit coupling has inverted the bands.", "With spin–orbit coupling a gap in r²SCAN+rVV10 is usually too narrow, unless the bands are inverted, so it needn't be nearer the real one than the gap without."], "caution": "Some of these results are doubtful; see the notes after them.", "structure": {"cell": {"a": 15.299, "b": 4.614, "c": 7.979, "beta": 100.05}, "sites": [["Hg", "2a", 0, 0, 0], ["Hg", "2a", 0.25, 0, 0.7497], ["Cd", "2a", 0.5001, 0, 0.4996], ["Cd", "2a", 0.7501, 0, 0.2491], ["Te", "2a", 0.1878, 0, 0.0629], ["Te", "2a", 0.4376, 0, 0.812], ["Te", "2a", 0.6872, 0, 0.5613], ["Te", "2a", 0.9374, 0, 0.3134]], "relaxed_in": "r²SCAN+rVV10", "starting_structure": "a calculated one from the Alexandria database"}, "values": {"conductivity_W_per_m_K": 0.68, "conductivity_by_axis_W_per_m_K": {"a": 0.65, "b": 0.73, "c": 0.65}, "principal_conductivities_W_per_m_K": [0.62, 0.69, 0.73], "isotopically_pure_conductivity_W_per_m_K": 0.68, "conductivity_in_100_nm_grains_W_per_m_K": 0.52, "conductivity_by_axis_within_one_100_nm_grain_W_per_m_K": {"a": 0.46, "b": 0.6, "c": 0.5}, "frequency_below_which_heat_is_carried_in_100_nm_grains_cm-1": {"50%": 29, "90%": 76}, "percent_of_heat_by_the_lowest_three_branches_in_100_nm_grains": 41, "lattice_thermal_diffusivity_mm2_per_s": 0.58, "isochoric_heat_capacity_MJ_per_m3_K": 1.17, "heat_carriers": {"median_free_path_nm": 14, "median_speed_km_per_s": 1.4, "median_lifetime_ps": 9.5, "percent_of_heat_capacity_that_carries_half_the_heat": 0.84}, "frequency_below_which_heat_is_carried_cm-1": {"50%": 18, "90%": 72}, "percent_of_heat_by_frequency_cm-1": {"0 to 10": 22, "10 to 20": 32, "20 to 30": 10, "30 to 40": 9, "40 to 50": 5, "50 to 60": 6, "60 to 70": 6, "70 to 80": 6, "80 to 90": 3, "over 90": 2}, "percent_of_heat_by_branch": {"1": 25, "2": 25, "3": 5, "4": 4, "5": 3, "6": 4, "7 to 24": 35}, "modes_that_carry_the_most_heat": [{"branch": 1, "at": "q = (0, 0, 1/9)", "equivalent_wavevectors": 2, "frequency_cm-1": 7, "speed_km_per_s": 1.6, "lifetime_ps": 160, "percent_of_heat": 2.8}, {"branch": 2, "at": "q = (1/5, 0, 0)", "equivalent_wavevectors": 2, "frequency_cm-1": 6, "speed_km_per_s": 1.2, "lifetime_ps": 270, "percent_of_heat": 2.7}, {"branch": 1, "at": "q = (1/5, 1/15, 0)", "equivalent_wavevectors": 4, "frequency_cm-1": 8, "speed_km_per_s": 1.6, "lifetime_ps": 77, "percent_of_heat": 2.5}, {"branch": 2, "at": "q = (1/5, 1/15, 0)", "equivalent_wavevectors": 4, "frequency_cm-1": 11, "speed_km_per_s": 1.8, "lifetime_ps": 53, "percent_of_heat": 2.0}, {"branch": 2, "at": "q = (1/5, 0, −1/9)", "equivalent_wavevectors": 2, "frequency_cm-1": 9, "speed_km_per_s": 2.0, "lifetime_ps": 79, "percent_of_heat": 2.0}, {"branch": 2, "at": "q = (0, 0, 1/9)", "equivalent_wavevectors": 2, "frequency_cm-1": 7, "speed_km_per_s": 1.5, "lifetime_ps": 120, "percent_of_heat": 1.9}, {"branch": 1, "at": "q = (1/5, 0, 0)", "equivalent_wavevectors": 2, "frequency_cm-1": 5, "speed_km_per_s": 1.3, "lifetime_ps": 150, "percent_of_heat": 1.8}, {"branch": 2, "at": "q = (0, 1/15, 1/9)", "equivalent_wavevectors": 4, "frequency_cm-1": 10, "speed_km_per_s": 1.8, "lifetime_ps": 41, "percent_of_heat": 1.7}], "heat_capacity_weighted_anharmonic_linewidth_percent_of_frequency": 6.0, "that_linewidth_without_four_phonon_scattering_percent": 3.4, "cubic_forces_at_classical_thermal_displacements_percent_of_harmonic": 26, "four_phonon_percent_of_heat_carrying_phonons_scattering": 39, "tunnelling_percent_of_conductivity": 14}, "ground_state": {"method": "r²SCAN+rVV10", "program": "dft", "energy_above_hull_meV_per_atom": 5, "magnetic_order": "none"}, "notes_on_the_results": {"notes": ["The direction of the lowest principal value lies 38° from c.", "The conductivity would be 115% higher without four-phonon scattering, and 1% lower in the relaxation-time approximation. The rise without four-phonon scattering is more than those collisions' share suggests, partly since it rests on modes with little other scattering, which are sampled coarsely.", "Our own correction for the longest sound waves, which phono3py's mesh samples poorly, gives 11% of the conductivity.", "Tunnelling isn't calculated again for the mean values without four-phonon scattering, with one isotope of each element and in grains, but is held at 0.09 W/(m K).", "By the fitted force constants, the lowest optical mode at Γ is 17 cm⁻¹, moving the atoms mostly along b, with 72% of its kinetic energy on Hg (40% on Hg1 and 32% on Hg2) and 27% on Te (14% on Te2 and 12% on Te3); and the lowest mode of the waves that double the cell, at q = (1/2, 1/2, 1/2), is 15 cm⁻¹, with 74% of its kinetic energy on Hg (40% on Hg2 and 34% on Hg1) and 23% on Te. Under 40 cm⁻¹ the fit can be off by tens of cm⁻¹, and can hide a weak instability.", "At 300 K its phonons are strongly damped. Heat then also shifts their frequencies, which is left out, and can change the value by a third or more.", "A separate calculation of its harmonic spectrum, by frozen waves, found no imaginary mode at its own wavevectors.", "The remaining notes are on the crystal's structure and ground state.", "In r²SCAN+rVV10, a gap as narrow as this crystal's is often half the real one, or less."]}, "run_times": {"this_property": ["Drawing of randomly displaced supercells: 1 s on 4 vCPUs (AMD EPYC).", "r²SCAN+rVV10 single point, 182 runs: from 15 s (24 atoms, 18 k-points) to 71 s (40 atoms, 24 k-points) on 16 vCPUs (AMD EPYC), summing to 88 min.", "r²SCAN DFPT permittivity and Born charges with their ground state (8 atoms, 128 k-points, 507-point k-mesh for the density and further k-points of its own for the field's response): 1.9 min on 16 vCPUs (AMD EPYC).", "phono3py and FourPhonon, phonon Boltzmann transport with three-phonon scattering and randomly sampled four-phonon processes, after a fit of force constants to given forces (8 atoms, 1,350 three-phonon q-points): 4.9 min on 16 vCPUs (Intel Xeon).", "Together these used 25 vCPU-hours."]}}